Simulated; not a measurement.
{"formula": "FeCo3", "space_group": "P2_1/m", "property": "magnetic ground state among collinear orders", "method": {"name": "r²SCAN", "program": "our DFT code", "known_error": "On metals of V to Ni other than oxides and halides in our tests, it told rightly whether a magnet has a net moment or is an antiferromagnet in 82 of 96, made strong magnets' net moments 14% too large on average, and gave moments to 13 of 22 that have no magnetic order. Its competing phases and elements may have used any of our builds. Put on one zero, their energies agreed within 0.13 meV per atom in nine of ten, but about one magnetic run in fifty ended in another state."}, "notes": ["The moments are spins alone, and a site's is that within a sphere whose radius is about 0.4 of its atom's shortest bond.", "A label such as Co1 counts that element's sites, in the structure's order.", "Moments that are too large can reverse the polarisation's sign, as they do in iron.", "r²SCAN puts the magnetic metals Cr, Fe and Co too low in energy beside many of their compounds, so one that has been made can seem unstable, most of all where that element is among its competing phases.", "In our tests r²SCAN made most magnetic metals' net moments too large, a few by over half. A weak moment can be several times too large, and even a large one may not be real."], "caution": "Some of these results are doubtful; see the notes after them.", "values": {"magnetic_order": "ferromagnetic", "kind_of_order_is_decided_in_this_method": true, "net_moment_μB_per_formula_unit": 8.59, "magnetisation_T": 2.24, "site_moments_μB": {"Fe": 2.92, "Co1": 2.05, "Co2": 2.03, "Co3": 2.06}, "spin_polarisation_at_fermi_level_percent": -67, "list_of_orders": [{"order": "parallel spins", "energy_meV_per_magnetic_atom": 0}, {"order": "spins opposed in all of the Co2–Co3 pairs at 2.42 Å, none of the Co1–Co3 pairs at 2.42 Å, none of the Co2–Fe pairs at 2.43 Å, none of the Co3–Fe pairs at 2.44 Å and all of the Co1–Co3 pairs at 2.45 Å", "energy_meV_per_magnetic_atom": 190}, {"order": "spins opposed in none of the Co2–Co3 pairs at 2.42 Å, none of the Co1–Co3 pairs at 2.42 Å, 1/3 of the Co2–Fe pairs at 2.43 Å, none of the Co3–Fe pairs at 2.44 Å and all of the Co1–Co3 pairs at 2.45 Å", "energy_meV_per_magnetic_atom": 192}, {"order": "Co opposed to Fe (spins opposed in none of the Co2–Co3 pairs at 2.42 Å, none of the Co1–Co3 pairs at 2.42 Å, all of the Co2–Fe pairs at 2.43 Å, all of the Co3–Fe pairs at 2.44 Å and none of the Co1–Co3 pairs at 2.45 Å) (2.3 μB on Fe)", "energy_meV_per_magnetic_atom": 348}]}, "structure": {"cell": {"a": 4.673, "b": 3.982, "c": 4.884, "beta": 100.17}, "sites": [["Fe", "2e", 0.1295, 0.25, 0.4352], ["Co", "2e", 0.1264, 0.25, 0.9371], ["Co", "2e", 0.6243, 0.25, 0.6888], ["Co", "2e", 0.6293, 0.25, 0.1847]], "relaxed_in": "r²SCAN", "starting_structure": "a calculated one from the Alexandria database"}, "ground_state": {"method": "r²SCAN", "program": "our DFT code", "energy_above_hull_meV_per_atom": 36}, "repeats": [{"of": "relaxation and ground state", "report": ["VASP relaxed FeCo₃ again in r²SCAN, from our DFT code's structure but with its own starting spins, with VASP's own PAW files and energies of the elements. Our DFT code's values are in brackets.", "It has space group P2_1/m, with a = 4.665 Å (4.673 Å), b = 3.981 Å (3.982 Å), c = 4.882 Å (4.884 Å), β = 100.12° (100.17°), and no atom shifted by more than 0.001 Å within the cell.", "Formation energy: −0.077 eV per atom (−0.074).", "Volume: 11.16 Å³ per atom (11.18).", "Gap: 0.00 eV (0.00).", "Net moment: 8.60 μB per formula unit (8.59).", "Largest site moment: 2.92 μB (2.92).", "Magnetism: ferromagnetic, with a net moment of 8.60 μB per formula unit (μ₀M = 2.245 T). The moments within atomic spheres, whose radii are about 0.4 of each atom's shortest bond and so grow with it, are Fe 2.92, Co1 2.05, Co2 2.03, Co3 2.06 μB.", "This is the lowest state found from 42 collinear starts. On the structure relaxed from parallel spins, rougher runs with fewer k-points give the states these energies in meV per Fe or Co atom, by the share of pairs that are opposed: parallel, 0; all of Co2–Co3 at 2.42 Å, none of Co1–Co3 at 2.42 Å, none of Co2–Fe at 2.42 Å, none of Co3–Fe at 2.43 Å and all of Co1–Co3 at 2.44 Å, +191; none of Co2–Co3 at 2.42 Å, none of Co1–Co3 at 2.42 Å, 1/3 of Co2–Fe at 2.42 Å, none of Co3–Fe at 2.43 Å and all of Co1–Co3 at 2.44 Å, +195; Co opposed to Fe (none of Co2–Co3 at 2.42 Å, none of Co1–Co3 at 2.42 Å, all of Co2–Fe at 2.42 Å, all of Co3–Fe at 2.43 Å and none of Co1–Co3 at 2.44 Å) (2.3 μB on Fe), +348. With each relaxed and with the full k-points, the best other state lies 168 meV per Fe or Co atom higher. The list leaves out further states, from +206 up."], "run_times": {"this_calculation": ["VASP, r²SCAN single point, 2 runs (8 atoms, light settings): 4.6 min (54 k-points, spin-polarised) and 8.7 min (250 k-points) on 4 vCPUs (AMD EPYC).", "VASP, r²SCAN single point, 48 runs (spin-polarised): from 4.0 min (8 atoms, 280 k-points, light settings) to 63 min (16 atoms, 270 k-points) on 16 vCPUs, summing to 16 h.", "The learned potential PET-OMat, finite-difference Hessian to precondition DFT's relaxation, 5 runs: from 8 s to 14 s (both of those: 8 atoms) on 4 vCPUs, summing to 53 s.", "VASP, r²SCAN relaxation, 2 runs (8 atoms, 210 k-points, spin-polarised): 27 min (6 steps) and 40 min (7 steps) on 16 vCPUs (AMD EPYC).", "VASP, r²SCAN relaxation, 3 runs (spin-polarised): from 29 min (8 atoms, 504 k-points, 5 steps) to 2.6 h (16 atoms, 270 k-points, 2 steps) on 32 vCPUs (AMD EPYC), summing to 5.0 h.", "VASP, r²SCAN single point with band energies (8 atoms, 504 k-points, bands at 371 k-points, spin-polarised): 30 min on 16 vCPUs (AMD EPYC).", "Together these used 439 vCPU-hours."]}}], "notes_on_the_results": {"notes": ["By their coarse meshes of k-points, the list's energies can be several meV off.", "The polarisation is averaged over about 0.1 eV, and is negative since it favours the minority spin.", "This is the lowest state found from 43 collinear starts. The list's distances and energies, per Fe or Co atom, are from rougher runs with fewer k-points, on the structure relaxed from parallel spins. With the two compared states relaxed and with the full k-points, the best other state lies 167 meV per Fe or Co atom higher. The list leaves out further states, from +202 up."]}}